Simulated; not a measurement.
{"formula": "Sr2NiBr6", "space_group": "P2_1/c", "property": "magnetic ordering temperature, exchange couplings and magnons", "method": {"name": "r²SCAN+U+rVV10 (U = 2.4 eV on Ni) fit to collinear orders' energies, with a classical Monte Carlo", "program": "The DFT code and UppASD 6.0.2", "known_error": "On oxides and fluorides with a U it was mostly too low, and came within a quarter of the measured ordering temperature for 7 of 9 in our first test but only 1 of 11 in a second, where it gave 0.1 to 2 times the measured one, and it was far too high for a ferromagnetic iodide."}, "notes": ["These values belong to the calculated collinear order, which may well not be the real one, and another order would have others.", "The couplings are from the energies of collinear orders, with the relaxed crystal held. 13 runs were made, in cells of up to 36 atoms. The k-meshes have 12 to 24 points.", "The magnons are from linear spin-wave theory without anisotropy.", "The Curie–Weiss temperature is much rougher than an ordering temperature, and can have the wrong sign where couplings compete.", "A coupling's neighbours are the number of such pairs that an atom of its first site has, on average.", "With the same couplings, quantum spins S would have mean-field and Curie–Weiss temperatures (S + 1)/S times as large as these classical ones.", "With a U the couplings and magnons may still be too strong. Classical spins order too low, which can hide that in the temperature.", "The remaining notes are on the crystal's structure and ground state.", "In our tests on five chlorides and bromides, the gap in r²SCAN with a U was up to 1.5 eV too narrow.", "r²SCAN+U+rVV10 can choose the wrong magnetic order, or give one to a crystal that really has none."], "values": {"neel_temperature_K": 3.3, "mean_field_temperature_K": 4.6, "curie_weiss_temperature_K": -4.4, "model_keeps_the_order": true, "magnon_bandwidth_meV": 1.2, "fastest_magnon_speed_km_per_s": 0.95, "slowest_magnon_speed_km_per_s": 0.42, "mean_spins_with_what_they_induce_μB": {"Ni": 2.0}, "chief_couplings": [{"pair": "Ni–Ni", "distance_Å": 6.78, "neighbours": 2, "spins": "parallel", "J_meV": 0.0}, {"pair": "Ni–Ni", "distance_Å": 7.05, "neighbours": 4, "spins": "opposed", "J_meV": -0.23}, {"pair": "Ni–Ni", "distance_Å": 7.12, "neighbours": 4, "spins": "opposed", "J_meV": -0.06}, {"pair": "Ni–Ni", "distance_Å": 7.74, "neighbours": 2, "spins": "parallel", "J_meV": 0.01}]}, "structure": {"cell": {"a": 6.784, "b": 7.745, "c": 11.775, "beta": 124.3}, "sites": [["Sr", "4e", 0.2848, 0.1075, 0.7459], ["Ni", "2a", 0, 0, 0], ["Br", "4e", 0.1411, 0.0211, 0.2492], ["Br", "4e", 0.2156, 0.7007, 0.0519], ["Br", "4e", 0.3695, 0.169, 0.0525]], "relaxed_in": "r²SCAN+U+rVV10 (U = 2.4 eV on Ni)", "starting_structure": "a calculated one from the Alexandria database"}, "ground_state": {"method": "r²SCAN+U+rVV10", "program": "dft", "energy_above_hull_meV_per_atom": 5, "magnetic_order": "antiferromagnetic"}, "notes_on_the_results": {"notes": ["They are fitted to E = −Σ J e·e over pairs of unit vectors, so a positive J favours parallel spins. There are 4 couplings, out to 7.7 Å, which take in those of longer bonds. The fit misses the energies by 0.00 meV per spin, where those energies span 1.2 meV per spin.", "All of one atom's couplings add up to: Ni +1.18 meV. In such a sum each counts as positive where it favours this order. In the model, parallel spins lie 1.2 meV per spin above this order, with the structure held.", "In the model this order is stable against every small turn, so no spiral, canting or other order lies lower."]}, "run_times": {"this_property": ["r²SCAN+U+rVV10 single point, 13 runs (spin-polarised): from 10 s (18 atoms, 24 k-points) to 37 s (36 atoms, 12 k-points) on 16 vCPUs (Intel Xeon), summing to 4.8 min.", "UppASD, classical Heisenberg Monte Carlo temperature scan with the model's ground state and spin waves (2 spins and 12 couplings per cell, supercells of some thousands of spins): 14 s on 16 vCPUs (Intel Xeon).", "Together these used 81 vCPU-minutes."]}}